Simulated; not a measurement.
{"formula": "Fr3UF7", "space_group": "Cm", "property": "refractive index and optical absorption", "method": {"name": "r²SCAN+U by independent particles, moved to HSE06's gap, without excitons, local fields, phonons or spin–orbit coupling", "program": "dft", "known_error": "We have no test on magnets, and in our tests on 54 other crystals with direct gaps over 1.2 eV, it missed the refractive index measured below the gap by 3% on average."}, "notes": ["In a magnet one shift for all transitions is crude, and those within an ion's own shell, which colour many such crystals, are missing. With uranium, spin–orbit coupling could lower the edge by anything from almost nothing to about 1.2 eV, and no value from this spectrum is corrected for that. If p, d or f levels of uranium form a band edge, spin–orbit coupling mixes them, which can brighten a weak or forbidden transition, though not one that parity forbids, and can shrink the spread between polarisations. r²SCAN+U misplaces the f levels of uranium, so the transitions from or to them are unreliable.", "Spin–orbit coupling, which is left out, splits a partly filled f shell, and may change the gap and this spectrum markedly.", "The onsets share the error of HSE06's gap. We have no test on such magnets, and in our tests on four magnetic dioxides of actinides HSE06 missed the measured gap by 0.3 eV on average.", "Coordinates of k are in the reciprocal axes of the conventional cell.", "The remaining notes are on the crystal's structure and ground state.", "Nearly all the compounds of Fr from which the hull is built are copies of like elements' compounds, so a missing competing phase is likelier than usual.", "The ground state's moments on uranium are the spins alone, without the orbital moments that spin–orbit coupling brings. The real moments on uranium, and their order, may be quite different, or they may vanish.", "In our tests on UO₂, CeO₂ and CeF₃, the gap in r²SCAN+U was about 1 to 3 eV too narrow (against the measured gaps in Chen and Kaltsoyannis, J. Phys. Chem. C 126, 11426, 2022; Lukens et al., Chemical Science, 2023; and Itoh et al., Journal of Luminescence, 2009).", "With spin–orbit coupling a gap in r²SCAN+U is usually too narrow, so it needn't be nearer the real one than the gap without.", "r²SCAN+U can choose the wrong magnetic order, or give one to a crystal that really has none."], "caution": "Some of these results are doubtful; see the notes after them.", "values": {"refractive_index_at_long_wavelengths": 1.52, "electronic_permittivity": 2.32, "refractive_index_at_589_nm": 1.53, "refractive_index_at_589_nm_by_polarisation": {"at 15° from a": 1.53, "at 25° from c": 1.53, "along b": 1.54}, "birefringence_at_long_wavelengths": 0.011, "birefringence_at_589_nm": 0.012, "abbe_number": 74, "onset_of_direct_absorption_at_1_per_μm_eV": 6.39, "onset_above_band_gap_eV": 2.74, "onset_of_direct_absorption_at_10_per_μm_eV": 7.13, "direct_absorption_at_589_nm_per_μm": 0, "efficiency_of_an_ideal_solar_cell_0.5_μm_thick_by_direct_absorption_percent": 0.0}, "structure": {"cell": {"a": 10.077, "b": 9.33, "c": 7.661, "beta": 129.8}, "sites": [["Fr", "2a", 0, 0, 0], ["Fr", "4b", 0.0161, 0.2643, 0.5683], ["U", "2a", 0.5518, 0, 0.1143], ["F", "2a", 0.3798, 0, 0.2001], ["F", "2a", 0.708, 0, 1.0053], ["F", "2a", 0.8211, 0, 0.4804], ["F", "4b", 0.1153, 0.2759, 0.2576], ["F", "4b", 0.3812, 0.1511, 0.82]], "relaxed_in": "r²SCAN+U (U = 1 eV on uranium)", "starting_structure": "a guess, made by putting other elements into another crystal's structure, with its cell estimated from like compounds, by learned potentials and a fit to DFT's volumes"}, "ground_state": {"method": "r²SCAN+U", "program": "dft", "energy_above_hull_meV_per_atom": 8, "magnetic_order": "ferromagnetic", "kind_of_order_is_decided_in_this_method": false}, "notes_on_the_results": {"notes": ["Every transition is moved up by 1.56 eV, which makes the least direct gap 3.66 eV, as in HSE06. That is also its band gap, to within 0.02 eV.", "The transition across r²SCAN+U's least direct gap, at a point near k = (0.36, 0, −0.59), is forbidden or nearly so: its Kane energy 2|p|²/m is under 0.01 eV. No transition at that point up to 3.0 eV higher has a mean Kane energy of 1 eV.", "Direct absorption that is under 1 per μm, but can still matter in a thick piece, begins at the least direct gap of 3.66 eV.", "Some polarisation reaches 1 per μm at 4.71 eV, but from 4.85 to 6.34 eV none does, and only at 6.81 eV do they all. The first polarisation lies along b and the last at 17° from a, 90° apart. In between, the strongest absorption falls back to 0.02 per μm, at 5.00 eV.", "Up to 11 eV, the mean ε₂, smoothed by 0.1 eV, has peaks of 0.38 at 7.2 eV, 0.91 at 9.1 eV and 1.1 at 9.8 eV.", "A weaker band lies below the main absorption, and the onset at 1 per μm may be either's.", "The remaining notes are on the crystal's structure and ground state.", "The magnetic order is undecided, since the lowest states are too close to rank with confidence."]}, "run_times": {"this_property": ["HSE06 single point with band energies, 2 runs (11 atoms, 3×3×3 k-mesh, bands at 7 k-points, spin-polarised): 5.6 to 12 min each on 32 vCPUs.", "PBEsol+U single point, 2 runs (11 atoms, 12 k-points, spin-polarised): 21 to 78 s each on 4 vCPUs (Intel Xeon).", "PBEsol+U search for the lowest filling of the orbitals (11 atoms, 12 k-points, spin-polarised, light settings): 2.9 min on 4 vCPUs (Intel Xeon).", "r²SCAN+U single point with independent-particle optics, 2 runs (11 atoms, 144 k-points, spin-polarised): 79 s (1 k-point for the optics, 32 empty bands) and 12 min (63 empty bands, k·p interpolation between the k-points) on 16 vCPUs (Intel Xeon).", "Together these used 13 vCPU-hours."]}}